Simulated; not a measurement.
{"formula": "Y3Fe2Ru4", "space_group": "P-1", "property": "Mössbauer parameters", "of": {"nucleus": "99Ru"}, "method": {"name": "r²SCAN", "program": "dft", "known_error": "In our tests its isomer shifts missed 11 measured ones by 0.06 mm/s on average, of a range of 1.9."}, "notes": ["The parameters are for atoms at rest. Velocities are for the γ ray of 89.4 keV. The coupling is eQVzz, for the excited level's tabulated quadrupole moment Q of +231 mb (Stone, IAEA, INDC(NDS)-0833, 2021). A site's number counts its element's sites in the structure's order.", "The hyperfine field rests on the calculated magnetic order, leaves out its orbital and dipolar parts, which can be as large, and isn't given as a value. In our tests on two oxides, with parallel spins, it was 0.9 and 2.9 times the measured one.", "The isomer shift is against Ru metal, from the density at the nucleus by a straight line that is fitted to the measured shifts of 11 sites. Four of those are complex ions, which we calculated in salts of our own choice. We haven't compared this nucleus's calculated couplings with measured ones.", "The gradients are those of the magnetic state, whose order, uneven filling of the orbitals or slight distortion can give a site a gradient or an asymmetry that the structure's symmetry forbids.", "Where the asymmetry is near 1, the signs and Vzz's axis say little.", "The remaining notes are on the crystal's structure and ground state.", "r²SCAN can give a metal moments that are too large, or that the real one lacks, and can choose the wrong order."], "caution": "The crystal's structure or ground state is in some doubt; see the notes after the results.", "structure": {"cell": {"a": 5.198, "b": 5.22, "c": 13.147, "alpha": 88.06, "beta": 88.52, "gamma": 61.43}, "sites": [["Y", "2i", 0.1655, 0.1684, 0.4587], ["Y", "2i", 0.1597, 0.1679, 0.21], ["Y", "2i", 0.5028, 0.5003, 0.874], ["Fe", "1a", 0, 0, 0], ["Fe", "1d", 0.5, 0, 0], ["Fe", "2i", 0.3418, 0.3324, 0.6661], ["Ru", "1c", 0, 0.5, 0], ["Ru", "1h", 0.5, 0.5, 0.5], ["Ru", "2i", 0.1567, 0.6704, 0.3317], ["Ru", "2i", 0.1765, 0.1623, 0.8372], ["Ru", "2i", 0.3386, 0.8321, 0.6669]], "relaxed_in": "r²SCAN", "starting_structure": "a calculated one from the Materials Project"}, "values": {"sites": {"Ru1": {"isomer_shift_mm_per_s": 0.09, "quadrupole_coupling_mm_per_s": -0.52, "Vzz_1e21_V_per_m2": -6.75, "asymmetry": 0.25, "Vzz_axis": "at 38° to its shortest bond (to Fe)", "contact_hyperfine_field_T": null}, "Ru2": {"isomer_shift_mm_per_s": 0.11, "quadrupole_coupling_mm_per_s": -0.35, "Vzz_1e21_V_per_m2": -4.53, "asymmetry": 0.79, "Vzz_axis": "at 45° to its shortest bond (to Fe)", "contact_hyperfine_field_T": null}, "Ru3": {"isomer_shift_mm_per_s": 0.13, "quadrupole_coupling_mm_per_s": -0.31, "Vzz_1e21_V_per_m2": -4.05, "asymmetry": 0.91, "Vzz_axis": "at 40° to its shortest bond (to Fe)", "contact_hyperfine_field_T": null}, "Ru4": {"isomer_shift_mm_per_s": 0.11, "quadrupole_coupling_mm_per_s": -0.48, "Vzz_1e21_V_per_m2": -6.22, "asymmetry": 0.31, "Vzz_axis": "along c", "contact_hyperfine_field_T": null}, "Ru5": {"isomer_shift_mm_per_s": 0.14, "quadrupole_coupling_mm_per_s": -0.3, "Vzz_1e21_V_per_m2": -3.86, "asymmetry": 0.88, "Vzz_axis": "at 38° to its shortest bond (to Fe)", "contact_hyperfine_field_T": null}}, "mean_isomer_shift_mm_per_s": 0.12}, "ground_state": {"method": "r²SCAN", "program": "dft", "energy_above_hull_meV_per_atom": 0, "magnetic_order": "ferromagnetic"}, "notes_on_the_results": {"notes": ["At Ru1 the calculation gives a contact hyperfine field of −29.5 T, counted as positive along the crystal's net spin moment.", "At Ru2 the calculation gives a contact hyperfine field of −15.1 T, counted as positive along the crystal's net spin moment.", "At Ru3 the calculation gives a contact hyperfine field of −16.9 T, counted as positive along the crystal's net spin moment.", "At Ru4 the calculation gives a contact hyperfine field of −25.1 T, counted as positive along the crystal's net spin moment.", "At Ru5 the calculation gives a contact hyperfine field of −16.1 T, counted as positive along the crystal's net spin moment.", "By Löwdin's projections, Ru1's d orbitals hold 7.45 electrons, and dxy + dx²−y² − (dxz + dyz)/2 − dz² is +0.16, with z along the axis of Vzz; Ru2's d orbitals hold 7.40 electrons, and dxy + dx²−y² − (dxz + dyz)/2 − dz² is +0.23, with z along the axis of Vzz; Ru4's d orbitals hold 7.43 electrons, and dxy + dx²−y² − (dxz + dyz)/2 − dz² is +0.17, with z along the axis of Vzz. These counts move charge from anions to cations, so they compare only between sites with like neighbours, and to about 0.03 electron. A positive imbalance makes Vzz more positive, but uneven p orbitals, which aren't counted, often outweigh it.", "The remaining notes are on the crystal's structure and ground state.", "The ground state leaves out spin–orbit coupling, which is strong on Ru, and can change or remove the moments, and with them the order and any gap."]}, "run_times": {"this_property": ["r²SCAN single point with electric field gradients, 2 runs (18 atoms, spin-polarised): 3.9 min (320 k-points) and 6.4 min (672 k-points) on 16 vCPUs (AMD EPYC).", "r²SCAN single point (18 atoms, 400 k-points, spin-polarised): 5.1 min on 16 vCPUs (AMD EPYC).", "Together these used 4.1 vCPU-hours."]}}